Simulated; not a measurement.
{"formula": "C26H34Cl2N6O4", "space_group": "P-1", "property": "relaxed structure and formation energy", "method": {"name": "r²SCAN+rVV10", "program": "dft", "known_error": "On molecular and organic crystals with hydrogen in our tests, none with a Hubbard U, it put 14 formation energies 0.1 eV per atom below their measured enthalpies, and made volumes 5% too small, on average. Its competing phases and elements may have used any of our builds. Put on one zero, their energies agreed within 0.13 meV per atom in nine of ten, but about one magnetic run in fifty ended in another state."}, "notes": ["The hull is built from a list of measured and predicted phases of these elements, in the same method. Most of those were relaxed by a learned potential and then loosely by DFT, which in a few left the potential's cell as it was.", "The formation energy leaves out zero-point energy, which matters with so much hydrogen, and in our tests those of compounds rich in N–H bonds lay 0.06 to 0.19 eV per atom below their measured enthalpies.", "The cohesive energy is relative to free atoms, and not to free molecules.", "An organic compound can lie far above the hull and still keep, since its bonds change only over high barriers.", "The groups are judged by their atoms' distances, and leave out bonds to metals.", "A label such as C1 counts that element's sites, in the structure's order.", "The formation energy is relative to graphite, H₂ molecules, O₂ molecules, N₂ molecules and Cl₂ molecules.", "Our list of phases has no other structure of this formula, so none was compared.", "In a crystal of molecules, the gap in r²SCAN+rVV10 was typically 35 to 45% narrower than by G₀W₀ in our tests."], "structure": {"cell": {"a": 7.461, "b": 9.657, "c": 10.201, "alpha": 69.79, "beta": 71.89, "gamma": 82.55}, "sites": [["C", "2i", 0.0236, 0.0336, 0.2283], ["C", "2i", 0.0308, 0.8839, 0.2679], ["C", "2i", 0.1261, 0.2764, 0.0435], ["C", "2i", 0.133, 0.1213, 0.0887], ["C", "2i", 0.1452, 0.8107, 0.1697], ["C", "2i", 0.1516, 0.6564, 0.2057], ["C", "2i", 0.2384, 0.3545, 0.9091], ["C", "2i", 0.2535, 0.0524, 0.9903], ["C", "2i", 0.2563, 0.8937, 0.0298], ["C", "2i", 0.2613, 0.593, 0.1046], ["C", "2i", 0.3589, 0.2763, 0.8219], ["C", "2i", 0.3638, 0.6853, 0.9685], ["C", "2i", 0.4544, 0.0047, 0.5758], ["H", "2i", 0.0509, 0.1834, 0.6258], ["H", "2i", 0.0644, 0.9095, 0.6984], ["H", "2i", 0.0317, 0.3315, 0.1161], ["H", "2i", 0.075, 0.2665, 0.3608], ["H", "2i", 0.0681, 0.5893, 0.3117], ["H", "2i", 0.2555, 0.3047, 0.3839], ["H", "2i", 0.2356, 0.474, 0.8684], ["H", "2i", 0.2679, 0.4744, 0.1294], ["H", "2i", 0.2977, 0.4751, 0.5019], ["H", "2i", 0.3163, 0.0692, 0.3425], ["H", "2i", 0.3227, 0.8834, 0.4283], ["H", "2i", 0.3544, 0.0979, 0.5738], ["H", "2i", 0.381, 0.9038, 0.6492], ["H", "2i", 0.4531, 0.335, 0.7168], ["H", "2i", 0.4506, 0.6384, 0.8859], ["H", "2i", 0.4776, 0.3822, 0.4509], ["H", "2i", 0.4756, 0.9549, 0.2615], ["O", "2i", 0.2103, 0.2454, 0.3397], ["O", "2i", 0.3402, 0.3864, 0.4746], ["N", "2i", 0.3661, 0.1307, 0.86], ["N", "2i", 0.3636, 0.8307, 0.9313], ["N", "2i", 0.402, 0.9749, 0.3603], ["Cl", "2i", 0.2231, 0.6658, 0.5845]], "relaxed_in": "r²SCAN+rVV10", "before_relaxation": {"source": "a measured one from the Crystallography Open Database", "space_group": "P-1", "cell": {"a": 7.652, "b": 9.899, "c": 10.653, "alpha": 69.49, "beta": 70.42, "gamma": 80.6}, "sites": [["C", "2i", 0.0383, 0.0428, 0.214], ["C", "2i", 0.0442, 0.8987, 0.2508], ["C", "2i", 0.1388, 0.2786, 0.0343], ["C", "2i", 0.1437, 0.1272, 0.0776], ["C", "2i", 0.1539, 0.8236, 0.155], ["C", "2i", 0.1609, 0.6728, 0.1881], ["C", "2i", 0.2448, 0.3518, 0.9037], ["C", "2i", 0.2576, 0.0578, 0.9813], ["C", "2i", 0.2608, 0.9026, 0.0198], ["C", "2i", 0.266, 0.6099, 0.0912], ["C", "2i", 0.3577, 0.2742, 0.8168], ["C", "2i", 0.3651, 0.6971, 0.9599], ["C", "2i", 0.4553, 0.0038, 0.5735], ["H", "2i", 0.0245, 0.1539, 0.6595], ["H", "2i", 0.0352, 0.9113, 0.7219], ["H", "2i", 0.0639, 0.3283, 0.0945], ["H", "2i", 0.0785, 0.266, 0.37], ["H", "2i", 0.0934, 0.6163, 0.2765], ["H", "2i", 0.236, 0.303, 0.387], ["H", "2i", 0.2419, 0.4522, 0.8728], ["H", "2i", 0.2718, 0.5101, 0.112], ["H", "2i", 0.299, 0.483, 0.485], ["H", "2i", 0.3294, 0.0647, 0.3558], ["H", "2i", 0.337, 0.9087, 0.4198], ["H", "2i", 0.3683, 0.087, 0.5712], ["H", "2i", 0.3866, 0.9179, 0.6316], ["H", "2i", 0.4318, 0.3256, 0.7286], ["H", "2i", 0.4353, 0.6526, 0.8938], ["H", "2i", 0.4526, 0.392, 0.435], ["H", "2i", 0.4601, 0.975, 0.28], ["O", "2i", 0.1949, 0.2481, 0.3586], ["O", "2i", 0.3352, 0.4093, 0.4578], ["N", "2i", 0.3659, 0.1319, 0.8521], ["N", "2i", 0.3661, 0.8396, 0.9228], ["N", "2i", 0.4038, 0.985, 0.3643], ["Cl", "2i", 0.2382, 0.6808, 0.5768]]}}, "values": {"formation_energy_eV_per_atom": -0.267, "energy_above_hull_meV_per_atom": 140, "cohesive_energy_eV_per_atom": 4.75, "band_gap_eV": 3.31, "gap_is_direct": false, "least_direct_gap_eV": 3.33, "density_g_per_cm3": 1.43, "volume_Å3_per_atom": 9.1, "magnetic_order": "none", "covalent_groups_of_non_metals_per_formula_unit": {"C12H8N2": 2, "C2H10N2": 1, "H2O": 4}, "dimensions_of_bonding": 0, "is_polar": false, "nearest_neighbours_Å": {"H–O": 0.97, "H–N": 1.03, "C–H": 1.08, "C–N": 1.32, "C–C": 1.36, "H–Cl": 2.16}, "neighbours": {"C1, C2, C3, C6, C7 and C10": "1 H at 1.08 to 1.09 Å and 2 C at 1.36 to 1.43 Å (C–C–C 119 to 121°)", "C4 and C5": "3 C at 1.40 to 1.43 Å", "C8 and C9": "1 N at 1.35 Å and 2 C at 1.42 to 1.44 Å", "C11 and C12": "1 H at 1.09 Å, 1 N at 1.32 Å and 1 C at 1.40 Å (N–C–C 123 to 124°)", "C13": "2 H at 1.09 Å (109° apart), 1 N at 1.48 Å and 1 C at 1.51 Å (N–C–C 111°)", "H1, H2, H3, H5, H7, H8, H12, H13, H14 and H15": "1 C at 1.08 to 1.09 Å", "H4, H9 and H16": "1 O at 0.97 to 0.98 Å, facing 1 Cl at 2.16 to 2.22 Å (O–H···Cl 171 to 174°)", "H6": "1 O at 0.98 Å, facing 1 O at 1.70 Å (O–H···O 173°)", "H10": "1 N at 1.04 Å, facing 1 O at 1.78 Å (N–H···O 163°)", "H11": "1 N at 1.03 Å, facing 1 Cl at 2.20 Å (N–H···Cl 165°)", "H17": "1 N at 1.06 Å, facing 1 N at 1.78 Å (N–H···N 159°)", "O1 and O2": "2 H at 0.97 to 0.98 Å (104 to 107° apart)", "N1 and N2": "2 C at 1.32 to 1.35 Å (118 to 119° apart)", "N3": "3 H (1 at 1.03, 1 at 1.04 and 1 at 1.06 Å) and 1 C at 1.48 Å", "Cl": "4 H at 2.16 to 2.22 Å"}, "lowest_mixture_of_other_formulas": [{"formula": "NH3·H2O", "space_group": "Pbca", "share_of_atoms": 0.389, "formation_energy_eV_per_atom": -0.675}, {"formula": "C", "share_of_atoms": 0.34}, {"formula": "NH4Cl", "space_group": "P-43m", "share_of_atoms": 0.167, "formation_energy_eV_per_atom": -0.706, "structure_is_from": "the Materials Project"}, {"formula": "CH4", "space_group": "I-43m", "share_of_atoms": 0.104, "formation_energy_eV_per_atom": -0.258, "structure_is_from": "the Materials Project"}], "energy_above_that_mixture_meV_per_atom": 140}, "measured": ["Measured at 291 K: a = 7.652 Å, b = 9.899 Å, c = 10.653 Å, α = 69.49°, β = 70.42° and γ = 80.60° (Chen et al., Acta Crystallographica E, 2006; COD 2209490). The relaxed volume is 7.8% smaller. In the measured cell, the relaxed fractional coordinates put every atom but H within 0.25 Å of its measured place, and every H within 0.39 Å. A measured place of H is often rough, above all where it was found with X-rays, which hardly see H and put it too near the atom that it is bonded to."], "notes_on_the_results": {"notes": ["DFT reaches this structure both by itself and after a learned potential has taken the relaxation's first steps. No distortion of lower symmetry was looked for, except any that an order of spins or orbitals brings, so the crystal may be unstable against one.", "Its volume ends 8% smaller than in the measured structure from which it began. The calculation leaves out thermal and zero-point expansion.", "The strongest bonds, judged by their lengths, form separate C₁₂H₈N₂, C₂H₁₀N₂ and H₂O groups and single Cl atoms, and the shortest contact between those is H–O at 1.70 Å. That joins two of one kind of part, and not parts of different kinds. Between atoms other than H it is O–O at 2.68 Å.", "No moments survive from a start with parallel spins.", "The band gap is indirect, from the zone-boundary point k = (0.5, 0.5, 0) to the zone-boundary point k = (0, 0.5, 0). The least direct gap lies at the zone-boundary point k = (0.5, 0.5, 0). Here k is in the reciprocal axes of the conventional cell."]}, "run_times": {"relaxation_and_ground_state": ["The learned potential PET-MAD, first guess at the structure, which DFT may not use (72 atoms): 83 s on 4 vCPUs (AMD EPYC).", "r²SCAN+rVV10 single point, 2 runs (72 atoms, spin-polarised): 11 s (18 k-points) and 30 s (12 k-points) on 16 vCPUs.", "r²SCAN+rVV10 relaxation, 4 runs (72 atoms): from 11 s (18 k-points, 2 steps) to 40 s (12 k-points, 15 steps) on 16 vCPUs (AMD EPYC), summing to 1.9 min.", "r²SCAN+rVV10 single point with band energies, 2 runs (72 atoms, 18 k-points): 18 s (bands at 31 k-points) and 22 s (bands at 78 k-points) on 16 vCPUs.", "Together these used 58 vCPU-minutes."]}}